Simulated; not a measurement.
{"formula": "Cu2GaBSe4", "space_group": "I-4", "property": "lattice thermal conductivity", "of": {"temperature_K": 300}, "method": {"name": "the phonons' Boltzmann equation with three-phonon, four-phonon and isotope scattering, and wave-like tunnelling between branches, on forces from r²SCAN", "program": "The DFT code, phono3py 4.13 and FourPhonon 1.3, with our own scripts for the force constants", "known_error": "In our test of r²SCAN near 300 K on 44 crystals that are bonded in three dimensions, it lay typically 13% above single crystals' measured values and 50% above polycrystals', and one in ten was off by a factor of 2."}, "notes": ["The crystal is taken as perfectly ordered, and any mixing of its elements on one kind of site, as in a solid solution, would usually lower the conductivity, and greatly if their masses differ widely.", "The conductivity is a mean over directions, for the perfect lattice as it is at 0 K, whether or not that survives to this temperature.", "The force constants were fitted to the forces in 178 randomly displaced supercells, with Born charges found by perturbation theory with r²SCAN.", "The strongest bonds set the cubic forces' share, which says little of a loosely held atom.", "The carriers' medians are weighted by the heat that each mode carries, and that of the free path needn't be the product of the other two. These medians follow whichever modes still carry the heat, so more scattering can raise them.", "Branches are counted from the lowest at each wavevector.", "The phonons' mesh has 1,210 wavevectors, and a listed mode's share of the heat is that of all its equivalent wavevectors together. The modes nearest Γ also stand for the longer waves that the mesh misses, so their shares, and those of the lowest frequencies, depend on the mesh.", "Tunnelling between branches is in the conductivity, and is left out of the shares of the heat and of the medians.", "The grains' walls are taken to scatter every phonon. The values by axis within one grain have the bulk crystal's tunnelling.", "An element's sites are numbered in the order in which the structure lists them.", "Wavevectors q are in the reciprocal axes of the conventional cell.", "The remaining notes are on the crystal's structure and ground state.", "r²SCAN puts Cu's and Ag's filled d levels too high, so such a compound's gap is typically 0.6 to 1.1 eV too narrow, and can close."], "values": {"conductivity_W_per_m_K": 5.4, "conductivity_by_axis_W_per_m_K": {"a": 5.2, "b": 5.2, "c": 5.7}, "isotopically_pure_conductivity_W_per_m_K": 5.5, "conductivity_in_100_nm_grains_W_per_m_K": 2.6, "conductivity_by_axis_within_one_100_nm_grain_W_per_m_K": {"a": 2.6, "b": 2.6, "c": 2.5}, "frequency_below_which_heat_is_carried_in_100_nm_grains_cm-1": {"50%": 50, "90%": 104}, "percent_of_heat_by_the_lowest_three_branches_in_100_nm_grains": 81, "lattice_thermal_diffusivity_mm2_per_s": 2.8, "isochoric_heat_capacity_MJ_per_m3_K": 1.94, "heat_carriers": {"median_free_path_nm": 120, "median_speed_km_per_s": 2.5, "median_lifetime_ps": 43, "percent_of_heat_capacity_that_carries_half_the_heat": 0.43}, "frequency_below_which_heat_is_carried_cm-1": {"50%": 37, "90%": 69}, "percent_of_heat_by_frequency_cm-1": {"0 to 20": 19, "20 to 40": 36, "40 to 60": 29, "60 to 80": 8, "80 to 100": 3, "100 to 120": 2, "over 120": 3}, "percent_of_heat_by_branch": {"1": 35, "2": 32, "3": 24, "4": 1, "5": 2, "6": 1, "7 to 24": 5}, "modes_that_carry_the_most_heat": [{"branch": 3, "at": "q = (1/11, 0, 0)", "equivalent_wavevectors": 4, "frequency_cm-1": 25, "speed_km_per_s": 4.5, "lifetime_ps": 94, "percent_of_heat": 5.6}, {"branch": 3, "at": "q = (1/11, 0, 1/5)", "equivalent_wavevectors": 8, "frequency_cm-1": 41, "speed_km_per_s": 4.6, "lifetime_ps": 44, "percent_of_heat": 5.2}, {"branch": 2, "at": "q = (1/11, 0, 0)", "equivalent_wavevectors": 4, "frequency_cm-1": 17, "speed_km_per_s": 3.0, "lifetime_ps": 200, "percent_of_heat": 5.1}, {"branch": 1, "at": "q = (1/11, 0, 1/5)", "equivalent_wavevectors": 8, "frequency_cm-1": 18, "speed_km_per_s": 2.1, "lifetime_ps": 180, "percent_of_heat": 4.3}, {"branch": 3, "at": "q = (0, 0, 1/5)", "equivalent_wavevectors": 2, "frequency_cm-1": 29, "speed_km_per_s": 4.4, "lifetime_ps": 120, "percent_of_heat": 4.3}, {"branch": 1, "at": "q = (1/11, 1/11, 0)", "equivalent_wavevectors": 4, "frequency_cm-1": 17, "speed_km_per_s": 2.1, "lifetime_ps": 240, "percent_of_heat": 2.9}, {"branch": 1, "at": "q = (0, 0, 1/5)", "equivalent_wavevectors": 2, "frequency_cm-1": 19, "speed_km_per_s": 2.9, "lifetime_ps": 170, "percent_of_heat": 2.4}, {"branch": 2, "at": "q = (0, 0, 1/5)", "equivalent_wavevectors": 2, "frequency_cm-1": 19, "speed_km_per_s": 2.9, "lifetime_ps": 170, "percent_of_heat": 2.4}], "heat_capacity_weighted_anharmonic_linewidth_percent_of_frequency": 1.9, "cubic_forces_at_classical_thermal_displacements_percent_of_harmonic": 18, "four_phonon_percent_of_heat_carrying_phonons_scattering": 8, "tunnelling_percent_of_conductivity": 2}, "structure": {"cell": {"a": 5.434, "c": 10.452}, "sites": [["Cu", "2a", 0, 0, 0], ["Cu", "2c", 0, 0.5, 0.25], ["Ga", "2b", 0, 0, 0.5], ["B", "2d", 0, 0.5, 0.75], ["Se", "8g", 0.2204, 0.2728, 0.8635]], "relaxed_in": "r²SCAN", "starting_structure": "a calculated one, made by putting other elements into a structure from the Materials Project or the Crystallography Open Database and relaxing it with the learned potential PET-OMat"}, "ground_state": {"method": "r²SCAN", "program": "dft", "energy_above_hull_meV_per_atom": 36, "magnetic_order": "none"}, "notes_on_the_results": {"notes": ["The conductivity would be 9% higher without four-phonon scattering, and unchanged in the relaxation-time approximation.", "Our own correction for the longest sound waves, which phono3py's mesh samples poorly, gives 17% of the conductivity.", "Tunnelling isn't calculated again for the mean values without four-phonon scattering, with one isotope of each element and in grains, but is held at 0.13 W/(m K).", "By the fitted force constants, the lowest optical mode at Γ is 69 cm⁻¹, moving the atoms mostly perpendicular to c, with 55% of its kinetic energy on Cu (34% on Cu2 and 21% on Cu1) and 38% on Se; and the lowest mode of the waves that double the cell, at q = (1/2, 1/2, 0), is 61 cm⁻¹, moving the atoms mostly perpendicular to c, with 44% of its kinetic energy on Cu (39% on Cu1), 43% on Se and 13% on Ga.", "A separate calculation of its harmonic spectrum, by frozen waves, found no imaginary mode at its own wavevectors."]}, "run_times": {"this_property": ["Drawing of randomly displaced supercells: 2 s on 4 vCPUs (AMD EPYC).", "r²SCAN single point, 166 runs: from 13 s (24 atoms, 12 k-points) to 2.0 min (24 atoms, 18 k-points) on 4 vCPUs, summing to 90 min.", "r²SCAN single point, 16 runs: from 7 s (40 atoms, 9 k-points) to 22 s (40 atoms, 12 k-points) on 16 vCPUs, summing to 3.2 min.", "r²SCAN DFPT permittivity and Born charges with their ground state (8 atoms, 128 k-points, 432-point k-mesh for the density and further k-points of its own for the field's response): 1.7 min on 4 vCPUs (AMD EPYC 9R45).", "phono3py and FourPhonon, phonon Boltzmann transport with three-phonon scattering and randomly sampled four-phonon processes, after a fit of force constants to given forces (8 atoms, 1,210 three-phonon q-points): 2.1 min on 16 vCPUs (AMD EPYC).", "Together these used 7.6 vCPU-hours."]}}